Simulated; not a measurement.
{"formula": "CdIn2S4", "space_group": "Fd-3m", "property": "the electronic and static permittivities, Born charges and optical vibrations at Γ", "method": {"name": "the dielectric response, starting from the crystal as relaxed in HSE06", "program": "our DFT code", "run_in": "HSE06", "by_quantity": ["birefringence: HSE06, of the electrons alone, at long wavelengths; in size", "refractive index: HSE06, of the electrons alone, at long wavelengths"], "in_general": "Perturbation theory gives the electronic permittivity and, except in most magnets, the Born charges. Where it can't take the ground state's functional, another stands in. Harmonic vibrations give the ions' part. Against measurements, r²SCAN's electronic permittivity was typically 5% off (HSE06's 2%), at worst 31% high or 66% low, and the top frequency 3%. Across 120 crystals, r²SCAN's static permittivity was typically 4% off below 20, and 21% above. Our DFT code gives the electrons' response and force constants. A repeat uses VASP. Our own scripts take slopes where runs give only forces or Berry phases, impose symmetry and sum rules, find the modes, and apply Gonze and Lee's formulas.", "caveats": ["Our DFT code calculated the response to a field and the vibrations at Γ by perturbation theory in HSE06, for the relaxed crystal. The force constants come from a coarser k-mesh than usual, and are corrected by the change that r²SCAN shows between the two. The field's k-mesh was a little too coarse. So the response is corrected by two thirds of the change that r²SCAN shows from that mesh to a converged one, since HSE06's electronic permittivity changed by about that share in our tests.", "It is calculated as a normal spinel, with all the Cd on the tetrahedral sites. Real samples can be partly inverted."]}, "structure": {"origin_choice": 2, "cell": {"a": 10.906}, "sites": [["Cd", "8a", 0.125, 0.125, 0.125], ["In", "16d", 0.5, 0.5, 0.5], ["S", "32e", 0.2599, 0.2599, 0.2599]], "relaxed_in": "HSE06", "starting_structure": "a measured one from the Crystallography Open Database"}, "values": {"electronic_permittivity": 6.08, "static_permittivity": 12.5, "refractive_index": 2.466, "birefringence": 0, "lowest_optical_vibration_at_Γ_in_cm⁻¹": 54, "highest_vibration_at_Γ_without_the_longitudinal_shift_in_cm⁻¹": 359, "highest_vibration_at_Γ_with_the_longitudinal_shift_in_cm⁻¹": 359}, "notes_on_the_results": {"notes": ["Our DFT code calculated the response to a field and the vibrations at Γ by perturbation theory in HSE06, for the relaxed crystal. The force constants come from a coarser k-mesh than usual, and are corrected by the change that r²SCAN shows between the two. The field's k-mesh was a little too coarse. So the response is corrected by two thirds of the change that r²SCAN shows from that mesh to a converged one, since HSE06's electronic permittivity changed by about that share in our tests. Uncorrected, its mean is 5.89.", "Electronic permittivity ε∞, with the ions held: 6.08. Well below the gap and above the vibrations, the mean gives a refractive index of 2.466.", "Born charges in e, as means over directions: Cd +2.54, In +3.48 (principal values +3.03, +3.03 and +4.38), S −2.37 (principal values −2.81, −2.15 and −2.15).", "Static permittivity, with the ions free and the cell held: 12.5. Of the 6.43 that the ions add to the mean, 5.14 comes from the vibration at 212 cm⁻¹ (kinetic energy 69% S and 31% In), 0.62 from that at 296 cm⁻¹ (87% S and 10% In) and 0.53 from that at 171 cm⁻¹ (67% In and 28% Cd). The lowest vibration that adds 0.1 or more is at 71 cm⁻¹ (46% Cd, 42% In and 12% S), and adds 0.13. The polar vibrations' mean frequency, weighted by what each adds and taken over inverse squares, is 196 cm⁻¹.", "Optical vibrations at Γ, without the longitudinal shift, in cm⁻¹: 54 (×3), 71* (×3), 81 (×2), 93 (×3), 171* (×3), 173 (×3), 186 (×2), 188, 212* (×3), 225 (×3), 238 (×3), 277 (×2), 296* (×3), 302 (×3), 355, 359. Those marked * are infrared-active. The lowest one's kinetic energy is 88% In and 12% S, and the highest one's 100% S. With the field that a long polar wave brings, the polar vibrations reach 332 cm⁻¹ at most, so the highest frequency is still the 359 of one that isn't polar."]}, "run_times": {"this_calculation": ["Our DFT code, HSE06 DFPT Γ-point phonons with their ground state (14 atoms, 3×3×3 k-mesh): 6.3 min on 32 vCPUs (AMD EPYC).", "Our DFT code, r²SCAN DFPT Γ-point phonons with their ground state, 2 runs (14 atoms): 31 s (3×3×3 k-mesh) and 74 s (4×4×4 k-mesh) on 16 vCPUs (AMD EPYC).", "Our DFT code, HSE06 single point (14 atoms, 16 k-points): 11 s on 16 vCPUs (AMD EPYC).", "Our DFT code, HSE06 DFPT permittivity and Born charges with their ground state (14 atoms, 16 k-points): 2.1 min on 16 vCPUs (AMD EPYC).", "Our DFT code, r²SCAN DFPT permittivity and Born charges with their ground state (14 atoms, 16 k-points): 52 s on 4 vCPUs (AMD EPYC).", "Our DFT code, r²SCAN DFPT permittivity and Born charges with their ground state (14 atoms, 4×4×4 k-mesh, 8×8×8 k-mesh for the field's response in a reduced basis): 3.8 min on 16 vCPUs (Intel Xeon).", "Together these used 5.5 vCPU-hours."]}}